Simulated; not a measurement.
{"formula": "C12H16BrFN2Pd", "space_group": "P-1", "property": "electric field gradients and quadrupole couplings", "method": {"name": "r²SCAN+rVV10", "program": "dft", "known_error": "In our tests on 74 crystals, 83 quadrupole couplings of various elements lay typically 10% from the measured ones, and within 25% four times in five, though small ones can be far off."}, "notes": ["The gradients are for atoms at rest. Vzz is the tensor's principal value of largest size. A coupling is the size of eQVzz/h, for the isotope's tabulated quadrupole moment Q (Stone, IAEA, INDC(NDS)-0833, 2021). A site's number counts its element's sites in the structure's order.", "Our tests had no ²H, and no ¹⁴N in a molecule. Where water or a CH₃, NH₃ or NH₄ group turns, a measured coupling is an average, and can be far smaller.", "The remaining notes are on the crystal's structure and ground state.", "In a crystal of molecules, the gap in r²SCAN+rVV10 was typically 35 to 45% narrower than by G₀W₀ in our tests."], "caution": "Some of these results are doubtful; see the notes after them.", "values": {"sites": {"N1": {"Vzz_1e21_V_per_m2": 1.33, "asymmetry": 0.12, "isotope": "14N", "quadrupole_coupling_size_MHz": 0.656, "highest_NQR_line_MHz": 0.512}, "N2": {"Vzz_1e21_V_per_m2": -4.6, "asymmetry": 0.62, "isotope": "14N", "quadrupole_coupling_size_MHz": 2.27, "highest_NQR_line_MHz": 2.06}, "H1": {"Vzz_1e21_V_per_m2": 2.84, "asymmetry": 0.04, "isotope": "2H", "quadrupole_coupling_size_MHz": 0.197, "highest_NQR_line_MHz": 0.149}, "H2": {"Vzz_1e21_V_per_m2": 2.81, "asymmetry": 0.03, "isotope": "2H", "quadrupole_coupling_size_MHz": 0.194, "highest_NQR_line_MHz": 0.147}, "H3": {"Vzz_1e21_V_per_m2": 2.88, "asymmetry": 0.06, "isotope": "2H", "quadrupole_coupling_size_MHz": 0.199, "highest_NQR_line_MHz": 0.152}, "H4": {"Vzz_1e21_V_per_m2": 3.14, "asymmetry": 0.08, "isotope": "2H", "quadrupole_coupling_size_MHz": 0.217, "highest_NQR_line_MHz": 0.167}, "H5": {"Vzz_1e21_V_per_m2": 2.83, "asymmetry": 0.06, "isotope": "2H", "quadrupole_coupling_size_MHz": 0.196, "highest_NQR_line_MHz": 0.15}, "H6": {"Vzz_1e21_V_per_m2": 2.77, "asymmetry": 0.04, "isotope": "2H", "quadrupole_coupling_size_MHz": 0.191, "highest_NQR_line_MHz": 0.145}, "H7": {"Vzz_1e21_V_per_m2": 2.92, "asymmetry": 0.08, "isotope": "2H", "quadrupole_coupling_size_MHz": 0.202, "highest_NQR_line_MHz": 0.155}, "H8": {"Vzz_1e21_V_per_m2": 2.82, "asymmetry": 0.04, "isotope": "2H", "quadrupole_coupling_size_MHz": 0.195, "highest_NQR_line_MHz": 0.148}, "H9": {"Vzz_1e21_V_per_m2": 2.66, "asymmetry": 0.06, "isotope": "2H", "quadrupole_coupling_size_MHz": 0.184, "highest_NQR_line_MHz": 0.141}, "H10": {"Vzz_1e21_V_per_m2": 2.76, "asymmetry": 0.04, "isotope": "2H", "quadrupole_coupling_size_MHz": 0.19, "highest_NQR_line_MHz": 0.145}, "H11": {"Vzz_1e21_V_per_m2": 2.82, "asymmetry": 0.04, "isotope": "2H", "quadrupole_coupling_size_MHz": 0.195, "highest_NQR_line_MHz": 0.148}, "H12": {"Vzz_1e21_V_per_m2": 3.29, "asymmetry": 0.09, "isotope": "2H", "quadrupole_coupling_size_MHz": 0.227, "highest_NQR_line_MHz": 0.175}, "H13": {"Vzz_1e21_V_per_m2": 2.78, "asymmetry": 0.04, "isotope": "2H", "quadrupole_coupling_size_MHz": 0.192, "highest_NQR_line_MHz": 0.146}, "H14": {"Vzz_1e21_V_per_m2": 2.67, "asymmetry": 0.06, "isotope": "2H", "quadrupole_coupling_size_MHz": 0.184, "highest_NQR_line_MHz": 0.141}, "H15": {"Vzz_1e21_V_per_m2": 2.77, "asymmetry": 0.03, "isotope": "2H", "quadrupole_coupling_size_MHz": 0.192, "highest_NQR_line_MHz": 0.145}, "H16": {"Vzz_1e21_V_per_m2": 2.77, "asymmetry": 0.04, "isotope": "2H", "quadrupole_coupling_size_MHz": 0.191, "highest_NQR_line_MHz": 0.145}, "Pd": {"Vzz_1e21_V_per_m2": null}, "C1": {"Vzz_1e21_V_per_m2": 3.01, "asymmetry": 0.27}, "C2": {"Vzz_1e21_V_per_m2": -5.5, "asymmetry": 0.04}, "C3": {"Vzz_1e21_V_per_m2": 2.04, "asymmetry": 0.23}, "C4": {"Vzz_1e21_V_per_m2": 2.79, "asymmetry": 0.07}, "C5": {"Vzz_1e21_V_per_m2": 0.97, "asymmetry": 0.17}, "C6": {"Vzz_1e21_V_per_m2": 1.9, "asymmetry": 0.31}, "C7": {"Vzz_1e21_V_per_m2": 2.21, "asymmetry": 0.41}, "C8": {"Vzz_1e21_V_per_m2": -4.45, "asymmetry": 0.97}, "C9": {"Vzz_1e21_V_per_m2": 4.38, "asymmetry": 0.04}, "C10": {"Vzz_1e21_V_per_m2": 2.9, "asymmetry": 0.25}, "C11": {"Vzz_1e21_V_per_m2": 0.96, "asymmetry": 0.26}, "C12": {"Vzz_1e21_V_per_m2": 1.21, "asymmetry": 0.31}, "Br": {"Vzz_1e21_V_per_m2": 25.1, "asymmetry": 0.24, "Vzz_axis": "towards a neighbouring Pd", "isotope": "79Br", "quadrupole_coupling_size_MHz": 187, "highest_NQR_line_MHz": 94.6}, "F": {"Vzz_1e21_V_per_m2": 27.1, "asymmetry": 0.14}}}, "structure": {"cell": {"a": 5.184, "b": 9.992, "c": 13.522, "alpha": 81.05, "beta": 81.4, "gamma": 75.94}, "sites": [["N", "2i", 0.1506, 0.3491, 0.3414], ["N", "2i", 0.2749, 0.3346, 0.9558], ["H", "2i", 0.0729, 0.7295, 0.4772], ["H", "2i", 0.0477, 0.1193, 0.4611], ["H", "2i", 0.093, 0.0732, 0.2178], ["H", "2i", 0.1272, 0.3545, 0.0145], ["H", "2i", 0.1968, 0.9483, 0.906], ["H", "2i", 0.2085, 0.1449, 0.5616], ["H", "2i", 0.2567, 0.6325, 0.3024], ["H", "2i", 0.2155, 0.4528, 0.5], ["H", "2i", 0.2906, 0.1234, 0.0159], ["H", "2i", 0.3279, 0.7845, 0.6722], ["H", "2i", 0.3657, 0.8975, 0.558], ["H", "2i", 0.4402, 0.3579, 0.9753], ["H", "2i", 0.4671, 0.0947, 0.3387], ["H", "2i", 0.4665, 0.8482, 0.0868], ["H", "2i", 0.4756, 0.5752, 0.5796], ["H", "2i", 0.4867, 0.3192, 0.5382], ["Pd", "2i", 0.1211, 0.4631, 0.8331], ["C", "2i", 0.0195, 0.291, 0.8108], ["C", "2i", 0.0467, 0.4228, 0.2764], ["C", "2i", 0.0619, 0.9724, 0.2089], ["C", "2i", 0.1012, 0.0411, 0.8602], ["C", "2i", 0.1062, 0.1965, 0.4965], ["C", "2i", 0.151, 0.7218, 0.2564], ["C", "2i", 0.1429, 0.1704, 0.8707], ["C", "2i", 0.1855, 0.8526, 0.2648], ["C", "2i", 0.295, 0.27, 0.4227], ["C", "2i", 0.3234, 0.1857, 0.9429], ["C", "2i", 0.3866, 0.374, 0.4733], ["C", "2i", 0.467, 0.8358, 0.6207], ["Br", "2i", 0.2905, 0.6615, 0.8781], ["F", "2i", 0.3482, 0.8635, 0.3321]], "relaxed_in": "r²SCAN+rVV10", "starting_structure": "a measured one from the Crystallography Open Database"}, "ground_state": {"method": "r²SCAN+rVV10", "program": "dft", "energy_above_hull_meV_per_atom": 213, "magnetic_order": "none"}, "notes_on_the_results": {"notes": ["In 10²¹ V/m², Vzz comes out as −7.62 (asymmetry 0.24) at Pd. That isn't given as a value, since it's what is left of large parts that cancel, on which our codes have disagreed.", "By Löwdin's projections, Br's p orbital along the axis of Vzz holds 1.72 electrons, and the two across it 1.93 each on average. These counts move charge from anions to cations, so they compare only between sites with like neighbours, and to about 0.03 electron. In our tests such counts followed large changes of a gradient, but not always those of about 10%.", "Where the asymmetry is near 1, Vzz's sign and axis say little.", "The remaining notes are on the crystal's structure and ground state.", "Its volume ends 5% smaller than in the measured structure from which it began. The calculation leaves out thermal and zero-point expansion."]}, "run_times": {"this_property": ["r²SCAN+rVV10 single point with electric field gradients (66 atoms, 64 k-points): 43 s on 16 vCPUs (Intel Xeon).", "r²SCAN+rVV10 single point (66 atoms, 64 k-points): 31 s on 16 vCPUs (AMD EPYC).", "Together these used 20 vCPU-minutes."]}}